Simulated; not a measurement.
{"formula": "Ac3CoMn2O9", "space_group": "P-3m1", "property": "band gap", "method": {"name": "HSE06, without phonons or spin–orbit coupling", "program": "dft", "known_error": "In our tests HSE06 and r²SCAN disagreed on which magnets are half-metals, as on Co₂MnSi and Co₂FeSi, and we have no test of one spin's gap against measurement."}, "notes": ["HSE06 exaggerates a metal's splitting of the spins, and can make a half-metal of one that really has no such gap, or no moments.", "The calculation keeps the crystal's symmetry, so it could miss a gap that needs orbitals or charges to order, or atoms to pair.", "The remaining notes are on the crystal's structure and ground state.", "r²SCAN+U can choose the wrong magnetic order, or give one to a crystal that really has none."], "caution": "Some of these results are doubtful; see the notes after them.", "structure": {"cell": {"a": 5.589, "c": 6.842}, "sites": [["Co", "1a", 0, 0, 0], ["Mn", "2d", "1/3", "2/3", 0.3336], ["Ac", "1b", 0, 0, 0.5], ["Ac", "2d", "1/3", "2/3", 0.838], ["O", "3f", 0.5, 0, 0.5], ["O", "6i", 0.1698, 0.8302, 0.1707]], "relaxed_in": "r²SCAN+U (U = 2.3 eV on Co and 1.7 eV on Mn)", "starting_structure": "a calculated one from the Alexandria database"}, "values": {"band_gap_eV": 0.0, "gap_of_one_spin_eV": 3.26, "sizes_of_the_largest_moments_within_atomic_spheres_μB": {"Mn": 3.19, "Co": 2.47}}, "ground_state": {"method": "r²SCAN+U", "program": "dft", "energy_above_hull_meV_per_atom": 18, "band_gap_eV": 0.0, "band_gap_with_spin_orbit_eV": 0.0, "magnetic_order": "ferromagnetic"}, "notes_on_the_results": {"notes": ["Those differ slightly, which adds to the error of any difference between the runs, and can by itself fail a check.", "It is a half-metal in HSE06: the minority spin has a gap of 3.26 eV, with the Fermi level about 1.7 eV above the gap's lower edge.", "HSE06's state is the lower of two that were found with the d or f orbitals filled differently, by 44 meV per atom.", "In r²SCAN+U it is a half-metal too.", "The remaining notes are on the crystal's structure and ground state.", "The crystal comes out as a metal with its U, which suits insulators: a U favours moments, and an order of charges or orbitals that would open a gap can be missed."]}, "run_times": {"this_property": ["HSE06 single point with band energies (15 atoms, 90 k-points, bands at 13 k-points, spin-polarised): 59 min on 32 vCPUs (Intel Xeon).", "PBEsol+U single point, 6 runs (15 atoms, 18 k-points, spin-polarised): 20 to 45 s each on 4 vCPUs (Intel Xeon), summing to 3.3 min.", "PBEsol+U search for the lowest filling of the orbitals (15 atoms, 18 k-points, spin-polarised, light settings): 5.4 min on 4 vCPUs (Intel Xeon).", "HSE06 single point with band energies (15 atoms, 90 k-points, bands at 13 k-points, spin-polarised): 1.9 min on 32 vCPUs (Intel Xeon).", "Together these used 33 vCPU-hours."]}}